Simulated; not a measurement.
{"formula": "K3Mg2Br7", "space_group": "Cmmm", "property": "refractive index and optical absorption", "method": {"name": "r²SCAN+rVV10 by independent particles, moved to HSE06's gap, without excitons, local fields, phonons or spin–orbit coupling", "program": "dft", "known_error": "In our tests on 54 crystals with direct gaps over 1.2 eV, it missed the refractive index measured below the gap by 3% on average, while Abbe numbers were about a quarter too high, and absorption near the edge was often only half the measured."}, "notes": ["The onsets rest on HSE06's gap, which is too narrow in such halides, and leave out excitons, which lower a real edge and so take back part of that error. In our tests on five, that gap lay from 1.5 eV under the measured edge of absorption to 0.3 above it.", "The remaining notes are on the crystal's structure and ground state.", "The gap of a halide in r²SCAN+rVV10 is typically 25 to 35% too narrow, by our tests."], "caution": "Some of these results are doubtful; see the notes after them.", "values": {"refractive_index_at_long_wavelengths": 1.74, "electronic_permittivity": 3.04, "refractive_index_at_589_nm": 1.78, "refractive_index_at_589_nm_by_polarisation": {"along a": 1.77, "along b": 1.77, "along c": 1.78}, "birefringence_at_long_wavelengths": 0.008, "birefringence_at_589_nm": 0.008, "abbe_number": 34, "onset_of_direct_absorption_at_1_per_μm_eV": 4.86, "onset_above_band_gap_eV": 0.37, "onset_of_direct_absorption_at_10_per_μm_eV": 5.91, "direct_absorption_at_589_nm_per_μm": 0, "efficiency_of_an_ideal_solar_cell_0.5_μm_thick_by_direct_absorption_percent": 0.0}, "structure": {"cell": {"a": 5.323, "b": 26.517, "c": 5.165}, "sites": [["K", "2a", 0, 0, 0], ["K", "4i", 0, 0.1816, 0], ["Mg", "4j", 0, 0.3977, 0.5], ["Br", "2c", 0.5, 0, 0.5], ["Br", "4i", 0, 0.4025, 0], ["Br", "4j", 0, 0.0964, 0.5], ["Br", "4j", 0, 0.3002, 0.5]], "relaxed_in": "r²SCAN+rVV10", "starting_structure": "a calculated one from the Alexandria database"}, "ground_state": {"method": "r²SCAN+rVV10", "program": "dft", "energy_above_hull_meV_per_atom": 68, "magnetic_order": "none"}, "notes_on_the_results": {"notes": ["Every transition is moved up by 0.43 eV, which makes the least direct gap 4.75 eV, as in HSE06. The band gap in HSE06 is 4.49 eV, and without phonons nothing is absorbed between the two.", "The transition across r²SCAN+rVV10's least direct gap, at Γ, is allowed: its Kane energy 2|p|²/m is 1.73 eV, as a mean over polarisations (5.2 along a, 0.00 along b and 0.00 along c). Another strong transition lies only 0.12 eV higher, and isn't counted.", "Some polarisation reaches 1 per μm at 4.77 eV, and at 5.05 eV all of them do, a spread of 0.28 eV. By axis, it is first reached at 4.77 eV along a, 4.87 eV along b and 5.05 eV along c.", "Up to 12 eV, the mean ε₂, smoothed by 0.1 eV, has a peak of 6.2 at 8.8 eV.", "Spin–orbit coupling, which is left out, narrows the band gap by 0.06 eV, and may move the onsets by as much.", "The remaining notes are on the crystal's structure and ground state.", "The crystal's strongest bonds, judged by their lengths, formed layers before its relaxation, and now form a three-dimensional network."]}, "run_times": {"this_property": ["HSE06 single point with band energies (12 atoms, 20 k-points, bands at 5 k-points): 9 s on 16 vCPUs (AMD EPYC).", "r²SCAN+rVV10 single point with independent-particle optics (12 atoms, 60 k-points, 112 bands, k·p interpolation between the k-points): 2.1 min on 4 vCPUs (Intel Xeon).", "r²SCAN+rVV10 single point with independent-particle optics (12 atoms, 60 k-points, 1 k-point for the optics, 31 empty bands): 33 s on 4 vCPUs (Intel Xeon).", "Together these used 13 vCPU-minutes."]}}